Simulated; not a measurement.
{"formula": "Ti4MoGe3", "space_group": "I4/mcm", "property": "orbital make-up of the electronic states", "method": {"name": "r²SCAN, with Löwdin's projections of the states", "program": "our DFT code", "known_error": "In our tests on 61 crystals, our DFT code and VASP agreed within 0.05 eV on a centre and 1 point on a share nine times in ten, but another choice of orbitals often changes a share by 10 to 60% of itself, and typically moves a centre by 0.1 eV, or by 0.3 for an early metal's d and 0.7 for a metal's p."}, "notes": ["Our DFT code projects the states on free atoms' orbitals, made orthogonal by Löwdin's method, and our own script averages over energy, so counts and shares are approximate.", "A shell's centre is the mean energy of the middle 80% of its filled states, over all its element's atoms, and its marks are the means around their 10% and 90% points. Its count includes its share of the bonds, so a formally empty shell has one too.", "Energies are from the Fermi level, and states are counted down to −17 eV. A shell may have gaps between its marks, so its centre is a mean and needn't be a level. Weight in a distant band can pull a mark far out, and the centre too.", "Densities of states are of both spins, and are converged to about 5%, except beside narrow peaks and in dips. Those at the Fermi level are averaged over about 0.1 eV, so beside a steep edge they take in its tail.", "The rest of the states lies in shells that aren't named, such as most elements' outer s, or in no orbital, as between the atoms. Most metals' empty p shells aren't projected on, so their neighbours' counts and shares take in part of that weight."], "values": {"filled_shells": {"Ti 3d": {"electrons_per_atom": 2.9, "centre_eV": -1.64, "lower_mark_eV": -4.8, "upper_mark_eV": -0.3}, "Mo 4d": {"electrons_per_atom": 5.3, "centre_eV": -2.54, "lower_mark_eV": -5.2, "upper_mark_eV": -0.7}, "Ge 4s": {"electrons_per_atom": 1.3, "centre_eV": -9.3, "lower_mark_eV": -11.1, "upper_mark_eV": -5.6}, "Ge 4p": {"electrons_per_atom": 3.1, "centre_eV": -3.37, "lower_mark_eV": -5.9, "upper_mark_eV": -1.6}}, "states_at_the_fermi_level_per_eV_per_atom": 0.5, "mean_states_per_eV_per_atom_in_ranges_from_the_fermi_level": {"−1.5 to 0 eV": 0.76, "−0.3 to 0 eV": 0.62, "0 to 0.3 eV": 0.7, "0 to 1.5 eV": 0.72}, "shares_at_the_fermi_level_percent": {"Ti 3d": 75, "Mo 4d": 14, "Ge 4p": 5, "Ge 4s": 1, "the rest": 5}, "states_at_the_fermi_level_per_eV_per_atom_of_its_element": {"Ti 3d": 0.75, "Mo 4d": 0.58, "Ge 4s": 0.007, "Ge 4p": 0.073}}, "structure": {"cell": {"a": 9.933, "c": 5.084}, "sites": [["Ti", "16k", 0.0766, 0.2227, 0], ["Mo", "4b", 0, 0.5, 0.25], ["Ge", "4a", 0, 0, 0.25], ["Ge", "8h", 0.1634, 0.6634, 0]], "relaxed_in": "r²SCAN", "starting_structure": "a calculated one from the Alexandria database"}, "ground_state": {"method": "r²SCAN", "program": "our DFT code", "energy_above_hull_meV_per_atom": 0, "magnetic_order": "none"}, "notes_on_the_results": {"notes": ["Within 1.5 eV of the Fermi level the density of states, per eV and atom and averaged over about 0.1 eV, is highest (1.12) at −0.35 eV. It stays above half of that from −1.03 to −0.12 eV. Within 1.5 eV of the Fermi level it is lowest (0.35) at −1.10 eV."]}, "run_times": {"this_property": ["Our DFT code, r²SCAN single point with density of states (16 atoms, 8×8×8 k-mesh, 15×15×15 k-mesh for the density of states): 1.8 min on 16 vCPUs (Intel Xeon)."]}}